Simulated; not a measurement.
{"property": "how strain changes a point defect's energies", "host": "B2 NiAl", "formula": "NiAl", "defect": "Y on a site of Al", "symbol": "Y_Al", "method": "Plane-wave PAW DFT, in a supercell of 128 sites with 6×6×6 k-points, Methfessel–Paxton smearing of 0.2 eV and the defect's own symmetry, at 0 K and without vibrations, dispersion or spin–orbit coupling. It started on that site and was rattled and relaxed, and no other site was searched. PBEsol relaxed the atoms to 0.005 eV/Å without strain, and to 0.01 at each strain of the series. r²SCAN and RPBE each moved the atoms again, without strain. Each method has its own lattice and elastic constants, and its cutoff's middle is 390 eV in PBEsol, 570 eV in r²SCAN and 390 eV in RPBE. Each relaxed cell was searched for lower electronic states of that symmetry. A strained one starts from the unstrained structure and magnetic order, so another form may come lower under strain. Dipoles come from the stress less the perfect supercell's, averaged over the defect's own symmetry.", "known_error": "On about 4×4×4 k-points the main method (PBEsol, or RPBE in Fe, Co and Ni) missed 63 measured volumes of solutes and vacancies in elemental metals by just over 25% of their mean size on average, with every clear sign right, which narrowly fails a mark that was set beforehand. It was worst in iron and for both vacancies that were checked, whose contractions came out about twice the measured ones. No compound was checked. The series' departures from straight lines depend on the k-mesh, and are unsure.", "definitions": "Strain and stress are positive in tension. The conventional cell's a lies along x and its b in the plane of x and y, and tensors are listed as xx, yy, zz, yz, xz and xy. The elastic dipole is minus the formation energy's slope in the strain, with the atoms' chemical potentials fixed. The relaxation volume is that energy's slope in the pressure, where 1 Å³ is 6.24 meV/GPa. It's the crystal's change of volume at a fixed number of sites. An atom's listed neighbours are only its nearest, and may leave out bonds that are over about a tenth longer. Under biaxial strain the crystal is a film on the named plane with a free face, and under uniaxial stress a bar along the named direction with free sides, both by linear elasticity.", "notes": [], "host_crystal": {"space_group": "Pm-3m", "a_b_c_Å": {"PBEsol": [2.862, 2.862, 2.862], "r²SCAN": [2.864, 2.864, 2.864], "RPBE": [2.916, 2.916, 2.916]}, "volume_per_atom_Å3": {"PBEsol": 11.72, "r²SCAN": 11.74, "RPBE": 12.4}, "bulk_modulus_GPa": {"PBEsol": 173, "r²SCAN": 176, "RPBE": 149}, "elastic_constants_in_PBEsol_GPa": {"C11": 225, "C12": 147, "C44": 128}}, "structure_in_PBEsol": {"point_group_within_0.04_Å": "m-3m", "in_words": "One Y has 8 Ni at 2.62 Å, and lies on a site of Al, which in the perfect crystal has 8 neighbours at a mean 2.48 Å.", "nearest_atoms_Å": ["Y 0.00 0.00 0.00", "Ni -1.51 -1.51 -1.51", "Ni -1.51 -1.51 1.51", "Ni 1.51 -1.51 -1.51", "Ni 1.51 -1.51 1.51", "Ni -1.51 1.51 -1.51", "Ni 1.51 1.51 -1.51", "Ni -1.51 1.51 1.51", "Ni 1.51 1.51 1.51"]}, "Bader_charges_and_volumes_in_PBEsol": "Y +1.28 e and 12.8 Å³; the perfect host's Al +1.74 e and 6.2 Å³; the perfect host's Ni -1.74 e and 17.2 Å³", "elastic_dipole_eV": {"PBEsol": [15.0, 15.0, 15.0, 0.0, 0.0, 0.0], "r²SCAN": [16.2, 16.2, 16.2, 0.0, 0.0, 0.0], "RPBE": [14.5, 14.5, 14.5, 0.0, 0.0, 0.0]}, "relaxation_volume_Å3": {"PBEsol": 13.9, "r²SCAN": 14.8, "RPBE": 15.6}, "slopes_of_the_formation_energy": {"meV_per_%_of_biaxial_strain": {"(0 0 1)": {"PBEsol": -104, "r²SCAN": -117, "RPBE": -100}}, "meV_per_%_of_strain_under_uniaxial_stress": {"[1 0 0]": {"PBEsol": -31, "r²SCAN": -36, "RPBE": -30}}}, "agreement_of_the_methods": "Each of the defect's volumes and slopes has 3 methods. Of the 3 that aren't close to zero, they agree on every sign, and their range is a median 14% of the largest size.", "series_in_PBEsol": {"hydrostatic_pressure": {"volume_change_%": [-1.5, 0.0, 1.5], "pressure_GPa": [2.68, 0.0, -2.5], "defect": {"change_in_formation_energy_meV": [228, 0, -222], "mean_distance_from_Y_to_its_8_nearest_Ni_Å": [2.606, 2.62, 2.635]}}, "biaxial_strain_on_(0 0 1)": {"strain_%": [-2.0, -1.0, 0.0, 1.0, 2.0], "stress_GPa": [-3.42, -1.75, 0.0, 1.86, 3.87], "volume_change_per_unit_strain": 0.69, "defect": {"change_in_formation_energy_meV": [234, 111, 0, -97, -179], "mean_distance_from_Y_to_its_8_nearest_Ni_Å": [2.606, 2.613, 2.62, 2.628, 2.637]}}, "uniaxial_stress_along_[1 0 0]": {"strain_%": [-1.0, 0.0, 1.0], "stress_GPa": [-1.16, 0.0, 1.02], "volume_change_per_unit_strain": 0.21, "defect": {"change_in_formation_energy_meV": [34, 0, -29], "mean_distance_from_Y_to_its_8_nearest_Ni_Å": [2.618, 2.62, 2.623]}}}, "run_times": ["PBEsol relaxation, in the DFT code (128 atoms): 64 s on 32 vCPUs (AMD EPYC 9755).", "PBEsol relaxation and search for lower states of the perfect supercell, in the DFT code (128 atoms): 56 s on 32 vCPUs (AMD EPYC).", "PBEsol relaxation and search for lower states, in the DFT code (128 atoms): 106 s on 32 vCPUs (AMD EPYC).", "PBEsol relaxations and searches for lower states under strain of the perfect supercell, in the DFT code, 3 runs (128 atoms): 116 to 393 s each on 32 vCPUs (AMD EPYC).", "PBEsol relaxations and searches for lower states under strain, in the DFT code, 3 runs (128 atoms): 194 to 1,203 s each on 32 vCPUs (AMD EPYC, AMD EPYC 9755).", "r²SCAN relaxation and search for lower states of the perfect supercell, in the DFT code (128 atoms): 123 s on 32 vCPUs (AMD EPYC).", "r²SCAN relaxation and search for lower states, in the DFT code (128 atoms): 318 s on 32 vCPUs (Intel Xeon).", "RPBE relaxation and search for lower states of the perfect supercell, in the DFT code (128 atoms): 76 s on 32 vCPUs (AMD EPYC).", "RPBE relaxation and search for lower states, in the DFT code (128 atoms): 125 s on 32 vCPUs (AMD EPYC)."]}